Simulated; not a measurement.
{"step": "CH2CC* → CHCC* + H*", "face": "C49-TiSi₂(021)", "about": "Part of a network of reactions for the thermal atomic layer deposition of TiSi2 on itself. The slab was cut from the crystal at rev-vdW-DF2's lattice (a = 3.537, b = 13.585, c = 3.572 Å), and is 8.6 Å thick, with its lowest 56% of atoms held and Si outermost. In rev-vdW-DF2 it had the lowest surface energy, by only 0.1%, of 34 endings of 9 low-index faces that aren't polar, each in its smallest cell, at chemical potentials midway between those of the film's equilibria with its two neighbouring solids. In rev-vdW-DF2's tests of this slab with Cl, CO and an adatom, a finer k-mesh than the energies' moved an energy of adsorption by up to 0.010 eV (0.7%), a wider cell (where the site was the same) by 0.01 eV (0.8%), and more held layers by 0.04 eV (3.3%), where the percentages are of those energies' mean size. By rev-vdW-DF2's static energies this ending would take up more Si even at the film's Si-poor limit, so a lone fragment here binds to a face that would probably be partly covered. The solid TiSi2 of a cycle's reactions is the usual form, against which this one's static energy is -0.015 eV an atom in rev-vdW-DF2. The film is taken to be this form of the crystal, though it may grow in another, or be amorphous.", "method": "Plane-wave PAW DFT in our DFT code. rev-vdW-DF2 made the structures and vibrations, from starts that learned potentials proposed, and r²SCAN+rVV10, optB88-vdW and RPBE are single points on those structures. optB88-vdW is close kin to rev-vdW-DF2, so their agreement shows little, and RPBE has no dispersion, so it binds large fragments too weakly. A star marks what is adsorbed. Each fragment is alone in its cell on a clean face, where a film that grows is crowded and rough. Energies are electronic, with no zero-point energy unless they say so. The slab is Ti30Si60, with its lowest 50 atoms held, in a cell of 1.36 nm² by 25 Å, with a dipole correction. Its k-mesh is 2×2 shifted for structures and 3×3 for energies, which are extrapolated from a Gaussian smearing of 0.2 eV. Each energy had a search for lower electronic states. rev-vdW-DF2's also tested for a magnet, and the other methods have spin only where it found one. Wavenumbers are with the slab held still, so by the reduced mass the stretch of a bond to one of its atoms is too low, by up to about half where that atom is much the lighter. Reactants and products are each at their lowest found, and apart, from runs that aren't among those timed here. Atoms count as bonded within 1.22 times the sum of their covalent radii plus 0.1 Å, and hollows of different stacking aren't told apart.", "search": "The learned potential PET-MAD began 18 scans and 40 guesses with the bonds half made, and refined the lowest, which it also tried at 24 other places. Another learned potential climbed from 32 copies of the lowest tops. DFT tried 3 of the lowest paths, and a lower one may exist. Moves between sites and conformers are taken to be faster than the step. One calculator jumped between all these structures, which is the likely cause of any warning on its trajectory's energy.", "known_errors": ["Against 15 barriers of small molecules on Ru, Rh, Ir and NiAl, derived from measurements (three are those of functionals that match molecular beams, one of them RPBE), the mean absolute error was 0.41 eV (46% of the mean size) in rev-vdW-DF2, 0.50 (55%) in r²SCAN+rVV10, 0.35 (39%) in optB88-vdW and 0.16 (18%) in RPBE. On average rev-vdW-DF2 put the 7 from the gas 0.56 eV (77%) too low, the 5 splittings on the surface 0.29 eV (31%) too low and the 3 recombinations 0.28 eV (22%) too high. In rev-vdW-DF2, 29 differences between them of over 0.2 eV (0.87 on average) were 58% off, and 86% had the right sign. So rev-vdW-DF2 missed our pass mark (0.2 eV and 25%, with differences under 50% off and 85% right in sign). RPBE met it. Trends between faces are barely tested. No measured case had a halogen, a precursor or a large ligand, or was on Mo or a silicide.", "A random 162 steps were searched again on PET-MAD alone, about three times as hard and from another seed. In rev-vdW-DF2 its top was over 0.1 eV lower (about 14% of a typical barrier) in 24, and that much higher in 11. Only 10 of the lower ones were converged saddles that lead to the products, and those were at most 0.5 eV lower.", "As a test of the program alone, VASP made r²SCAN+rVV10 single points on the same structures for 1099 steps of smaller fragments without spin. Its barriers differed from our DFT code's by a mean 0.004 eV (0.6% of their mean size), and by at most 0.03."], "outcome": "The top is a saddle that was converged on DFT's forces, with a negative curvature along its mode. DFT relaxations from its two sides gave the structures before and after it. Those could stop at 0.05 eV/Å, so either may be a shelf and no true minimum.", "top_above_the_reactants_eV": {"rev-vdW-DF2": 0.92, "r²SCAN+rVV10": 0.95, "optB88-vdW": 0.96, "RPBE": 1.0, "range": "0.08 eV, 8% of their mean size (0.04 eV without RPBE)"}, "reaction_energy_eV": {"rev-vdW-DF2": -0.19, "r²SCAN+rVV10": -0.24, "optB88-vdW": -0.18, "RPBE": -0.06, "range": "0.18 eV, 107% of their mean size (0.06 eV without RPBE)", "signs": "agree"}, "rates": {"about": "By transition-state theory, at kT/h over the highest in free energy of the top and the two sides, with no tunnelling, diffusion or count of equivalent paths. Where two fragments meet, a constant is per site, and is to be multiplied by both coverages. The adsorbate's atoms vibrate harmonically on a rigid slab, with imaginary modes and those under 50 cm⁻¹ raised to that, which understates the entropy of what is loosely bound.", "°C": [200, 300, 400], "forward": {"rev-vdW-DF2_zero_point_change_to_the_top_eV": -0.17, "rev-vdW-DF2_prefactor_over_the_top_at_300_°C_per_s": "3.9e+12", "log10_rate_constant_per_s": {"rev-vdW-DF2": [4.6, 6.0, 7.0], "r²SCAN+rVV10": [4.3, 5.8, 6.8], "optB88-vdW": [4.2, 5.7, 6.8], "RPBE": [3.8, 5.4, 6.5], "range": [0.8, 0.6, 0.5], "range_without_RPBE": [0.4, 0.3, 0.2]}}, "backward": {"rev-vdW-DF2_zero_point_change_to_the_top_eV": -0.07, "rev-vdW-DF2_prefactor_over_the_top_at_300_°C_per_s": "7.5e+12", "log10_rate_constant_per_s": {"rev-vdW-DF2": [1.7, 3.7, 5.1], "r²SCAN+rVV10": [0.9, 3.0, 4.5], "optB88-vdW": [1.5, 3.5, 4.9], "RPBE": [2.3, 4.2, 5.5], "range": [1.4, 1.2, 1.0], "range_without_RPBE": [0.8, 0.7, 0.6]}}}, "in_rev-vdW-DF2": {"apart": {"CH2CC*": "C to 1 Si and 2 Ti; C to 1 Ti; C to 1 Si", "CHCC*": "C to 1 Si and 2 Ti; C to 1 Ti; C to 1 Si and 1 Ti", "H*": "H to 1 Si"}, "along_the_path": {"before": {"eV_against_the_top_on_the_structures_mesh": -0.9, "parting_C3–H5_Å": 1.1, "bonded": "C to 1 Si and 2 Ti; C to 1 Ti; C to 1 Si"}, "top": {"eV_against_the_top_on_the_structures_mesh": 0.0, "parting_C3–H5_Å": 1.59, "bonded": "C to 1 Si and 2 Ti; C to 1 Ti; C to 1 Si; H to 1 Si"}, "after": {"eV_against_the_top_on_the_structures_mesh": -1.01, "parting_C3–H5_Å": 3.62, "bonded": "C to 1 Si and 2 Ti; C to 1 Ti; C to 1 Si and 1 Ti; H to 1 Si"}}, "at_the_top": {"bonds_to_the_slab_Å": {"C1–Si(s)": [1.82], "C1–Ti(s)": [2.32, 2.37], "C2–Ti(s)": [2.41], "C3–Si(s)": [1.91], "H5–Si(s)": [1.71]}, "own_bonds_Å": {"C1–C2": 1.3, "C2–C3": 1.37, "C3–H4": 1.1}, "bader_charge_e": -2.08, "bader_charges_e": {"C1": -1.0, "C2": -0.35, "C3": -0.62, "H4": 0.09, "H5": -0.2}, "work_function_eV": {"clean": 4.95, "with_it": 4.7}, "d_band_centre_of_the_bonded_atoms_when_clean_eV": 1.01, "largest_move_of_a_slab_atom_Å": 0.35, "wavenumbers_cm-1": "1052i 242 267 287 379 415 468 561 647 807 1016 1100 1164 1761 3041", "structure_Å": "C1 0.00 0.00 0.56; C2 -0.13 -1.22 0.97; C3 -0.80 -2.40 1.21; H4 -0.93 -2.82 2.21; H5 -2.23 -1.80 0.90; Ti(s) -1.43 0.91 -1.03; Ti(s) 1.16 -1.29 -1.06; Si(s) 1.15 1.34 0.10; Si(s) -0.62 -3.41 -0.40; Si(s) -3.19 -1.06 -0.31"}}, "run_times": ["a search for a fragment's poses with the learned potential PET-MAD (95 atoms): 621 s on 16 vCPUs (Intel Xeon).", "a search for a step's saddles with the learned potential PET-MAD (95 atoms): 673 s on 16 vCPUs (AMD EPYC).", "rev-vdW-DF2 search for a saddle and its ends in our DFT code, with the learned potential PET-MAD choosing the steps (95 atoms): 1,243 s on 16 vCPUs (AMD EPYC).", "rev-vdW-DF2 relaxation of a slab in our DFT code (90 atoms): 52 s on 16 vCPUs (Intel Xeon).", "rev-vdW-DF2 single point on a slab in our DFT code, with a search for lower electronic states, 3 runs (90 to 95 atoms): 31 to 594 s each on 16 vCPUs (AMD EPYC, Intel Xeon).", "r²SCAN+rVV10 single point on a slab in our DFT code, with a search for lower electronic states, 2 runs (90 to 95 atoms): 119 to 185 s each on 16 vCPUs (AMD EPYC, Intel Xeon).", "optB88-vdW single point on a slab in our DFT code, with a search for lower electronic states, 2 runs (90 to 95 atoms): 33 to 46 s each on 16 vCPUs (AMD EPYC).", "RPBE single point on a slab in our DFT code, with a search for lower electronic states, 2 runs (90 to 95 atoms): 40 to 44 s each on 16 vCPUs (AMD EPYC).", "searches for saddles and their ends with a learned potential, and not DFT (95 atoms): 21 s on one shared H100.", "rev-vdW-DF2 force constants of an adsorbate by finite differences in our DFT code (95 atoms): 591 s on 16 vCPUs (Intel Xeon)."]}